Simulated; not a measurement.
{"formula": "LiTl2MnCl5", "space_group": "Cmc2_1", "property": "magnetic ordering temperature, exchange couplings and magnons", "method": {"name": "r²SCAN+U+rVV10 (U = 1.7 eV on Mn) fit to collinear orders' energies, with a classical Monte Carlo", "program": "The DFT code and UppASD 6.0.2", "known_error": "On oxides and fluorides with a U it was mostly too low, and came within a quarter of the measured ordering temperature for 7 of 9 in our first test but only 1 of 11 in a second, where it gave 0.1 to 2 times the measured one, and it was far too high for a ferromagnetic iodide."}, "notes": ["These values belong to the calculated collinear order, which may well not be the real one, and another order would have others.", "The couplings are from the energies of collinear orders, with the relaxed crystal held. 10 runs were made, in cells of up to 36 atoms. The k-meshes have 10 to 24 points.", "The model leaves out anisotropy, which can hold a collinear order against a small gain.", "The Curie–Weiss temperature is much rougher than an ordering temperature, and can have the wrong sign where couplings compete.", "A coupling's neighbours are the number of such pairs that an atom of its first site has, on average.", "With the same couplings, quantum spins S would have mean-field and Curie–Weiss temperatures (S + 1)/S times as large as these classical ones.", "With a U the couplings and magnons may still be too strong. Classical spins order too low, which can hide that in the temperature.", "The values leave out spin–orbit coupling.", "The remaining notes are on the crystal's structure and ground state.", "In our tests on five chlorides and bromides, the gap in r²SCAN with a U was up to 1.5 eV too narrow.", "With spin–orbit coupling a gap in r²SCAN+U+rVV10 is usually too narrow, so it needn't be nearer the real one than the gap without.", "r²SCAN+U+rVV10 can choose the wrong magnetic order, or give one to a crystal that really has none."], "caution": "The crystal's structure or ground state is in some doubt; see the notes after the results.", "structure": {"cell": {"a": 3.9, "b": 17.911, "c": 13.059}, "sites": [["Li", "4a", 0, 0.0591, 0], ["Tl", "4a", 0, 0.3679, 0.14], ["Tl", "4a", 0, 0.3953, 0.7674], ["Mn", "4a", 0, 0.2915, 0.4291], ["Cl", "4a", 0, -0.0015, 0.1538], ["Cl", "4a", 0, 0.154, 0.4495], ["Cl", "4a", 0, 0.1887, 0.0606], ["Cl", "4a", 0, 0.2181, 0.8016], ["Cl", "4a", 0, 0.4345, 0.4019]], "relaxed_in": "r²SCAN+U+rVV10 (U = 1.7 eV on Mn)", "starting_structure": "a calculated one from the Alexandria database"}, "values": {"neel_temperature_K": null, "mean_field_temperature_K": null, "curie_weiss_temperature_K": 0.28, "model_keeps_the_order": false, "magnon_bandwidth_meV": null, "mean_spins_with_what_they_induce_μB": {"Mn": 5.0}, "chief_couplings": [{"pair": "Mn–Mn", "distance_Å": 3.9, "neighbours": 2, "spins": "parallel", "J_meV": 0.2}, {"pair": "Mn–Mn", "distance_Å": 6.97, "neighbours": 4, "spins": "opposed", "J_meV": -0.06}, {"pair": "Mn–Mn", "distance_Å": 9.17, "neighbours": 4, "spins": "parallel", "J_meV": -0.03}]}, "ground_state": {"method": "r²SCAN+U+rVV10", "program": "dft", "energy_above_hull_meV_per_atom": 26, "magnetic_order": "antiferromagnetic", "kind_of_order_is_decided_in_this_method": false}, "notes_on_the_results": {"notes": ["They are fitted to E = −Σ J e·e over pairs of unit vectors, so a positive J favours parallel spins. There are 3 couplings, out to 9.2 Å, which take in those of longer bonds. The fit has no separate term for one bond within that reach, at 7.80 Å, so its coupling is either missing or taken in by others. The model lacks a coupling between spins two steps apart along a row of neighbours, at 7.8 Å, which no order in a merely doubled cell can show. The fit misses the energies by 0.03 meV per spin, where those energies span 0.55 meV per spin. So large a misfit could hide weak couplings that matter, so the results are rough.", "All of one atom's couplings add up to: Mn +0.51 meV. In such a sum each counts as positive where it favours this order. In the model, parallel spins lie 0.22 meV per spin above this order, with the structure held.", "Cooled in UppASD, the model ends in another collinear order, 0.12 meV per spin below this order. That gain is 31.3% of the cooled state's energy. In that state the Mn–Mn pairs at 9.17 Å that are parallel in this order have a mean cosine of −1.00.", "In a classical Monte Carlo (UppASD) the cooled state orders at 2.0 K, against 2.9 K in mean field. Since that state isn't the collinear order that was calculated, neither of its temperatures is given as a value.", "The remaining notes are on the crystal's structure and ground state.", "The magnetic order is undecided, since the lowest states are too close to rank with confidence."]}, "run_times": {"this_property": ["r²SCAN+U+rVV10 single point, 9 runs (spin-polarised): from 8 s (18 atoms, 20 k-points) to 28 s (36 atoms, 12 k-points) on 16 vCPUs (Intel Xeon), summing to 3.0 min.", "r²SCAN+U+rVV10 single point (18 atoms, 20 k-points, spin-polarised): 21 s on 4 vCPUs (Intel Xeon).", "UppASD, classical Heisenberg Monte Carlo temperature scan with the model's ground state (2 spins and 10 couplings per cell, supercells of some thousands of spins): 22 s on 16 vCPUs (AMD EPYC).", "Together these used 55 vCPU-minutes."]}}